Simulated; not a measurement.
{"formula": "CsAlW2O8", "space_group": "P-3m1", "property": "effective masses", "method": {"name": "r²SCAN without spin–orbit coupling or phonons, as the bare bands' conductivity masses, averaged over each edge's carriers at 300 K", "program": "The DFT code and BoltzTraP2 26.3.1"}, "notes": ["A carrier's mass is the harmonic mean over directions.", "The distance to the next band is the least at one k-point, among the states within 0.1 eV of the edge.", "The remaining notes are on the crystal's structure and ground state.", "In a wide-gap oxide of Ti, V, Nb, Ta, Mo or W, the gap in r²SCAN is typically 0 to 15% below the measured edge of absorption, by our tests."], "caution": "Some of these results are doubtful; see the notes after them.", "values": {"electron_mass_mₑ": 5.2, "electron_masses_by_direction_mₑ": {"in the ab plane": 5.3, "along c": 5.2}, "electron_density_of_states_mass_mₑ": 8.6, "effective_density_of_conduction_states_at_300_K_per_cm3": 6.3e+20, "conduction_bottom_at": "Γ", "distance_to_the_next_conduction_band_eV": 0.0, "hole_mass_mₑ": 3.5, "hole_masses_by_direction_mₑ": {"in the ab plane": 2.6, "along c": 12}, "hole_density_of_states_mass_mₑ": 6.3, "effective_density_of_valence_states_at_300_K_per_cm3": 4e+20, "valence_top_at": "Γ", "distance_to_the_next_valence_band_eV": 0.03}, "structure": {"cell": {"a": 5.596, "c": 8.099}, "sites": [["Cs", "1a", 0, 0, 0], ["Al", "1b", 0, 0, 0.5], ["W", "2d", "1/3", "2/3", 0.2967], ["O", "2d", "1/3", "2/3", 0.0818], ["O", "6i", 0.158, 0.842, 0.3638]], "relaxed_in": "r²SCAN", "starting_structure": "a calculated one from the Open Quantum Materials Database"}, "ground_state": {"method": "r²SCAN", "program": "dft", "energy_above_hull_meV_per_atom": 23, "magnetic_order": "none"}, "notes_on_the_results": {"notes": ["Two bands meet at the conduction bottom, to within 5 meV."], "on_the_method": {"known_error": "We have no test on bands as narrow as its electrons' and holes', whose masses depend strongly on the functional, and whose real carriers often hop as small polarons."}}, "run_times": {"this_property": ["r²SCAN single point with band energies, 2 runs (12 atoms, 48 k-points): 7 s (bands at 2 k-points) and 19 s (bands at 38 k-points) on 4 vCPUs (Intel Xeon).", "r²SCAN single point with band energies, 4 runs (12 atoms, 48 k-points): from 6 s (bands at 155 k-points) to 21 s (bands at 320 k-points) on 16 vCPUs (Intel Xeon), summing to 47 s.", "BoltzTraP2, band interpolation and Boltzmann transport (12 atoms, 10 bands, 386 irreducible k-points): 5 s on 4 vCPUs (AMD EPYC).", "Together these used 15 vCPU-minutes."]}}